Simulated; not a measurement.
{"formula": "CaAgSeF", "space_group": "P4/nmm", "property": "Seebeck coefficient against doping and temperature", "of": {"carriers": "electrons"}, "method": {"name": "Boltzmann equation at a constant relaxation time, on r²SCAN's bands with spin–orbit coupling", "program": "The DFT code and BoltzTraP2 26.3.1", "known_error": "In our only tests with gaps over 1 eV in r²SCAN, on three oxides and TiCoSb, whose gaps reach 2.2 eV, it fell short of all 14 measured coefficients, typically by a third. Our checks add no k-points between the lines that a note describes, so a value can occasionally be off by several times what they show, above all where many bands cross near an edge, as in a supercell."}, "notes": ["Each mass is that of one parabolic band with as many electrons and the same conductivity or Seebeck coefficient.", "The values without an axis are for grains of all orientations side by side.", "While one sign of carrier conducts, the coefficient depends on how the relaxation time changes with energy, and not on its length. The second set of values has scattering in proportion to the density of states, which in doped crystals missed measurements by more, nearly always falling short, and sometimes had the wrong sign.", "The highest power factor is sought among the dopings of 10¹⁷ to 10²¹ per cm³ that give the coefficient the carriers' own sign, and leave the Fermi level within 0.5 eV of the gap.", "Doping only moves the Fermi level in the static crystal's bands, which is crude at 10²¹ per cm³. Phonon drag and polarons are left out, and whether the crystal can be so doped or so heated isn't calculated.", "The remaining notes are on the crystal's structure and ground state.", "r²SCAN puts Cu's and Ag's filled d levels too high, so such a compound's gap is typically 0.6 to 1.1 eV too narrow, and can close."], "caution": "Some of these results are doubtful; see the notes after them.", "values": {"net_doping_per_cm3": [1e+18, 1e+19, 1e+20, 1e+21], "seebeck_coefficient_microvolt_per_K": {"300 K": [-343, -161, -47, null], "600 K": [-436, -244, -90, null], "900 K": [-493, -298, -128, null]}, "seebeck_coefficient_with_scattering_by_density_of_states_microvolt_per_K": {"300 K": [-294, -117, -19, null], "600 K": [-380, -189, -43, null], "900 K": [-431, -236, -68, null]}, "seebeck_coefficient_by_axis_microvolt_per_K": {"a": {"300 K": [-343, -160, -47, null], "600 K": [-436, -244, -92, null], "900 K": [-495, -300, -132, null]}, "c": {"300 K": [-344, -161, -45, null], "600 K": [-435, -242, -85, null], "900 K": [-487, -291, -115, null]}}, "conductivity_over_relaxation_time_1e18_per_ohm_m_s": {"300 K": [0.087, 0.85, 6.9, null], "600 K": [0.08, 0.78, 6.6, null], "900 K": [0.072, 0.71, 6.1, null]}, "conductivity_over_relaxation_time_by_axis_1e18_per_ohm_m_s": {"a": {"300 K": [0.097, 0.94, 7.7, null], "600 K": [0.089, 0.87, 7.4, null], "900 K": [0.081, 0.79, 7.0, null]}, "c": {"300 K": [0.067, 0.66, 5.3, null], "600 K": [0.061, 0.6, 5.0, null], "900 K": [0.055, 0.54, 4.5, null]}}, "undoped_seebeck_coefficient_microvolt_per_K": {"900 K": -440}, "undoped_seebeck_coefficient_with_scattering_by_density_of_states_microvolt_per_K": {"900 K": -818}, "undoped_seebeck_coefficient_by_axis_microvolt_per_K": {"a": {"900 K": -328}, "c": {"900 K": -895}}, "undoped_conductivity_over_relaxation_time_1e18_per_ohm_m_s": {"900 K": 0.00073}, "undoped_conductivity_over_relaxation_time_by_axis_1e18_per_ohm_m_s": {"a": {"900 K": 0.00088}, "c": {"900 K": 0.00044}}, "undoped_carriers_of_each_sign_per_cm3": {"900 K": 7900000000000000.0}, "fermi_level_above_the_conduction_band_bottom_eV": {"300 K": [-0.04, 0.04, 0.22, null], "600 K": [-0.13, 0.0, 0.21, null], "900 K": [-0.25, -0.07, 0.18, null]}, "conductivity_mass_in_electron_masses": {"300 K": [0.32, 0.33, 0.41, null], "600 K": [0.35, 0.36, 0.43, null], "900 K": [0.39, 0.4, 0.46, null]}, "seebeck_mass_in_electron_masses": {"300 K": [0.31, 0.31, 0.34, null], "600 K": [0.32, 0.32, 0.34, null], "900 K": [0.33, 0.33, 0.35, null]}, "highest_power_factor_over_relaxation_time_1e10_W_per_m_K2_s": {"300 K": 2.2, "600 K": 5.9, "900 K": 10}, "doping_at_that_power_factor_per_cm3": {"300 K": 2e+19, "600 K": 4e+19, "900 K": 7e+19}, "seebeck_coefficient_at_that_power_factor_microvolt_per_K": {"300 K": -132, "600 K": -140, "900 K": -147}, "gap_of_these_bands_eV": 1.48}, "structure": {"origin_choice": 2, "cell": {"a": 3.991, "c": 9.229}, "sites": [["Ag", "2a", 0.75, 0.25, 0], ["Ca", "2c", 0.25, 0.25, 0.3624], ["Se", "2c", 0.25, 0.25, 0.7899], ["F", "2b", 0.75, 0.25, 0.5]], "relaxed_in": "r²SCAN", "starting_structure": "a calculated one, made by putting other elements into a structure from the Materials Project or the Crystallography Open Database and relaxing it with the learned potential PET-OMat"}, "ground_state": {"method": "r²SCAN", "program": "dft", "energy_above_hull_meV_per_atom": 21, "magnetic_order": "none"}, "notes_on_the_results": {"notes": ["The bands have a gap of 1.48 eV, against a gap of 1.57 eV without spin–orbit coupling.", "Within 0.3 eV of their bottom, the conduction bands have minima at Γ (one valley).", "The sums count the calculated bands' states within 1.2 eV of the band edges, with BoltzTraP2's limit on the Fermi function's argument (fd._FD_XMAX) set to 60. For the second set, our script finds the mean squared velocity at each energy in bins of 0.005 meV, on up to eight randomly shifted k-meshes.", "BoltzTraP2 interpolated the bands from 632 k-points that symmetry leaves distinct, and misses further points near the edges by about 1 meV. The crystal's lattice planes lie up to 9.2 Å apart, so each k-point near a band edge was put on a line of 16 across the zone, at right angles to those planes. As a check, the sums were repeated with lines of half as many, and with a Fourier series that is smoother from one line to the next, each time with other random shifts. That changes the given tables of Seebeck coefficients and conductivities by 1% or less, with a coefficient's size taken as at least 86 μV/K and at most 500.", "The undoped values hang on the gap, and the coefficient above all on the assumption that electrons and holes have the same relaxation time. At 900 K they hold only for a perfect crystal, since a real one's defects can outnumber so few carriers. At 300 and 600 K so few carriers cross the gap that they aren't given.", "A null Seebeck coefficient at one doping is where the Fermi level would lie over 0.5 eV beyond the gap, which wasn't calculated."]}, "run_times": {"this_property": ["r²SCAN+SOC single point with band energies, 3 runs (8 atoms, 64 k-points): from 12 s (bands at 40 k-points) to 17 s (bands at 107 k-points) on 16 vCPUs, summing to 43 s.", "r²SCAN+SOC single point with band energies, 2 runs (8 atoms, 64 k-points, bands at 214 k-points): 2.0 to 2.1 min each on 4 vCPUs (Intel Xeon).", "BoltzTraP2, band interpolation and Boltzmann transport, 3 runs (8 atoms, 5 bands): from 8 s (340 irreducible k-points) to 12 s (632 irreducible k-points) on 4 vCPUs (AMD EPYC), summing to 29 s.", "BoltzTraP2, band interpolation and search for valleys (8 atoms, 5 bands, 210 irreducible k-points): 3 s on 4 vCPUs (AMD EPYC).", "Together these used 30 vCPU-minutes."]}}